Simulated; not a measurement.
{"formula": "PbSO4", "space_group": "Pnma", "property": "band gap under pressure", "method": {"name": "r²SCAN, from cells of slightly less and more volume with the shape and atoms relaxed, at 0 K", "program": "dft", "known_error": "In our tests of r²SCAN on nine mostly stiff crystals without moments, the gap's dE/d ln V was on average 1.0 eV from the measured one and its dE/dP 7 meV per GPa, though a soft crystal's error per GPa can be many times that."}, "notes": ["The slopes leave out spin–orbit coupling, which can change them.", "The remaining notes are on the crystal's structure and ground state.", "The gap in r²SCAN is typically 20 to 30% too narrow, by our tests.", "With spin–orbit coupling a gap in r²SCAN is usually too narrow, so it needn't be nearer the real one than the gap without."], "caution": "Some of these results are doubtful; see the notes after them.", "values": {"gap_slope_with_pressure_meV_per_GPa": null, "gap_slope_with_log_volume_eV": -3.14, "least_direct_gap_slope_with_log_volume_eV": -3.03, "hydrostatic_bulk_modulus_GPa": null}, "structure": {"cell": {"a": 14.189, "b": 5.238, "c": 4.716}, "sites": [["Pb", "4c", 0.1005, 0.25, 0.2044], ["S", "4c", 0.3651, 0.25, 0.1637], ["O", "4c", 0.27, 0.25, 0.2838], ["O", "4c", 0.3646, 0.25, 0.8505], ["O", "8d", 0.0817, 0.5188, 0.76]], "relaxed_in": "r²SCAN", "starting_structure": "a calculated one from the Materials Project"}, "ground_state": {"method": "r²SCAN", "program": "dft", "energy_above_hull_meV_per_atom": 33, "band_gap_eV": 4.93, "band_gap_with_spin_orbit_eV": 4.34, "magnetic_order": "none"}, "notes_on_the_results": {"notes": ["With 2% less and more volume (steps of 0.02 in ln V), and the shape and atoms relaxed, the pressure changes by +1.08 and −0.92 GPa, which is a bulk modulus of 50.0 GPa. Each 1% of volume changes a by 0.33%, b by 0.23% and c by 0.44%. Since layers, chains and molecules are too easily squeezed without dispersion forces, that modulus can't be trusted, and nor can a slope per GPa, so neither counts as a result.", "The r²SCAN gap changes by +66 meV when squeezed and by −59 meV when stretched, so dE/d ln V is −3.14 eV and dE/dP is 62.7 meV per GPa.", "The least direct gap changes by +64 meV when squeezed and by −57 meV when stretched, so its dE/d ln V is −3.03 eV and its dE/dP is 60.6 meV per GPa.", "Its elastic constants didn't settle whether the structure is mechanically stable, and these results are for it with its symmetry kept.", "The remaining notes are on the crystal's structure and ground state.", "The crystal's relaxation moved far from the starting structure.", "The crystal lies 33 meV per atom above another structure of this formula, a measured one (COD 9015524) in space group Pnma too but with its atoms arranged differently."]}, "run_times": {"this_property": ["r²SCAN relaxation in a fixed cell, 6 runs (24 atoms, 120 k-points): from 12 s (1 step) to 32 s (7 steps) on 16 vCPUs (AMD EPYC), summing to 2.5 min.", "r²SCAN single point with band energies, 3 runs (24 atoms, 32 k-points, bands at 35 k-points): 8 to 9 s each on 16 vCPUs (AMD EPYC), summing to 25 s.", "Together these used 47 vCPU-minutes."]}}